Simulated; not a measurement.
{"fragment": "CHC", "formula": "C2H", "face": "Al₃Ti(110)", "about": "Part of a network of reactions for the thermal atomic layer deposition of Al3Ti on itself. The slab was cut from the crystal at rev-vdW-DF2's lattice (a = 3.833, c = 8.610 Å), and is 8.1 Å thick, with its lowest 57% of atoms held and Al outermost. In rev-vdW-DF2 it had the lowest surface energy of 23 endings of 9 low-index faces that aren't polar, each in its smallest cell, at chemical potentials midway between those of the film's equilibria with its two neighbouring solids. In rev-vdW-DF2's tests of this slab with Cl, CO and an adatom, a finer k-mesh than the energies' moved an energy of adsorption by up to 0.03 eV (1.9%), a wider cell (where the site was the same) by 0.007 eV (0.5%), and more held layers by 0.07 eV (4.5%), where the percentages are of those energies' mean size.", "method": "Plane-wave PAW DFT. rev-vdW-DF2 made the structures and vibrations, from starts that learned potentials proposed, and r²SCAN+rVV10, optB88-vdW and RPBE are single points on those structures. optB88-vdW is close kin to rev-vdW-DF2, so their agreement shows little, and RPBE has no dispersion, so it binds large fragments too weakly. A star marks what is adsorbed. Each fragment is alone in its cell on a clean face, where a film that grows is crowded and rough. Energies are electronic, with no zero-point energy unless they say so. The slab is Al66Ti18, with its lowest 48 atoms held, in a cell of 1.40 nm² by 25 Å, with a dipole correction. Its k-mesh is 2×2 shifted for structures and 3×3 shifted for energies, which are extrapolated from a Gaussian smearing of 0.2 eV. Each energy had a search for lower electronic states. rev-vdW-DF2's also tested for a magnet, and the other methods have spin only where it found one. Free molecules and solids were relaxed in rev-vdW-DF2 too, in cells and meshes of their own, and each method has one cutoff for them and the slab. Atoms count as bonded within 1.22 times the sum of their covalent radii plus 0.1 Å, and hollows of different stacking aren't told apart. Wavenumbers are with the slab held still, so by the reduced mass the stretch of a bond to one of its atoms is too low, by up to about half where that atom is much the lighter.", "search": "The learned potential PET-MAD relaxed 40 starts, which were made by docking it at random sites. It then tried 16 changes to the lowest. Another learned potential relaxed 96 more starts. DFT relaxed 4 of the proposed structures.", "known_errors": ["Against 9 binding energies of H, O and small molecules on Ru, Rh and Ir, derived from measurements, the mean absolute error was 0.33 eV (29% of the mean size) in rev-vdW-DF2, 0.49 (43%) in r²SCAN+rVV10, 0.33 (29%) in optB88-vdW and 0.29 (25%) in RPBE. In rev-vdW-DF2, all of them were too strong. RPBE's error is mostly that of NH₃ and two alkanes, which it binds too weakly or not at all. In rev-vdW-DF2, 7 differences between them of over 0.2 eV (0.61 on average) were 25% off, and 100% had the right sign. So rev-vdW-DF2 missed our pass mark (0.2 eV and 25%, with differences under 50% off and 85% right in sign). Trends between faces are barely tested. No measured case had a halogen, a precursor or a large ligand, or was on Mo or a compound.", "A random 75 early fragments were searched again, about three times as hard and from another seed. In rev-vdW-DF2 that found a state over 0.1 eV lower (3% of a mean formation energy) in 6 of them, by at most 0.8 eV. The larger ones among them had had about 50 to 65 starts on PET-MAD, where later ones have 112."], "formation_energy_eV": {"reaction": "2 CH4(g) → CHC* + 3.5 H2(g)", "rev-vdW-DF2": 2.94, "r²SCAN+rVV10": 3.3, "optB88-vdW": 2.88, "RPBE": 3.69, "range": "0.81 eV, 25% of their mean size (0.42 eV without RPBE)", "signs": "agree"}, "in_rev-vdW-DF2": {"bonded": "C to 3 Al and 1 Ti; C to 2 Al and 1 Ti", "bonds_to_the_slab_Å": {"C1–Al(s)": [2.03, 2.09, 2.31], "C1–Ti(s)": [2.08], "C2–Al(s)": [2.0, 2.12], "C2–Ti(s)": [2.35]}, "own_bonds_Å": {"C1–C2": 1.46, "C2–H3": 1.1}, "bader_charge_e": -2.92, "bader_charges_e": {"C1": -1.7, "C2": -1.26, "H3": 0.04}, "work_function_eV": {"clean": 4.3, "with_it": 4.2}, "d_band_centre_of_the_bonded_atoms_when_clean_eV": 1.23, "largest_move_of_a_slab_atom_Å": 0.36, "wavenumbers_cm-1": "277 352 366 422 492 744 997 1068 2956", "poses_and_their_eV_above_it_on_the_structures_mesh": [["C to 3 Al and 1 Ti; C to 2 Al and 1 Ti", 0.0], ["C to 2 Al and 1 Ti; C to 2 Al", 0.06], ["C to 2 Al and 1 Ti (×2)", 0.09], ["C to 3 Al and 1 Ti; C to 2 Al", 0.35]], "structure_Å": "C1 0.00 0.00 0.24; C2 -1.03 -0.87 0.80; H3 -1.48 -0.58 1.76; Ti(s) -1.35 0.05 -1.34; Al(s) 1.46 -0.04 -1.16; Al(s) 0.03 2.08 0.15; Al(s) 0.26 -2.30 0.23; Al(s) -2.59 -2.04 -0.05"}, "run_times": ["a search for a fragment's poses with the learned potential PET-MAD (87 atoms): 160 s on 16 vCPUs (AMD EPYC).", "relaxations with a learned potential, and not DFT (87 atoms): 9 s on one shared H100.", "rev-vdW-DF2 relaxation of a slab, 5 runs (84 to 87 atoms): 22 to 245 s each on 16 vCPUs (AMD EPYC, Intel Xeon).", "rev-vdW-DF2 single point on a slab, with a search for lower electronic states, 4 runs (84 to 87 atoms): 16 to 881 s each on 16 vCPUs (AMD EPYC, Intel Xeon).", "r²SCAN+rVV10 single point on a slab, with a search for lower electronic states, 2 runs (84 to 87 atoms): 87 to 107 s each on 16 vCPUs (AMD EPYC).", "optB88-vdW single point on a slab, with a search for lower electronic states, 2 runs (84 to 87 atoms): 23 to 39 s each on 16 vCPUs (AMD EPYC).", "RPBE single point on a slab, with a search for lower electronic states, 2 runs (84 to 87 atoms): 21 to 26 s each on 16 vCPUs (AMD EPYC).", "rev-vdW-DF2 force constants of an adsorbate by finite differences in the DFT code (87 atoms): 605 s on 16 vCPUs (Intel Xeon)."]}